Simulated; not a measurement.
{"formula": "CsTlPaBr6", "space_group": "P-31c", "property": "band gap", "method": {"name": "HSE06, without phonons or spin–orbit coupling", "program": "dft", "known_error": "We have no test on such magnets, and in our tests on four magnetic dioxides of actinides HSE06 missed the measured gap by 0.3 eV on average."}, "notes": ["Spin–orbit coupling, which is left out, splits a partly filled f shell, and may change this gap markedly.", "The remaining notes are on the crystal's structure and ground state.", "Few compounds of Pa have been made, so a missing competing phase is likelier than usual.", "A partly filled 5f shell has several states in r²SCAN, and a calculation can end in one that is up to 0.1 eV per atom above the lowest, with another gap and another ranking of the magnetic orders.", "r²SCAN puts the filled 5f levels of protactinium too high and the empty ones too low, so the real gap may be much wider than r²SCAN's, as it was by 1.5 to 2 eV in our tests of three dioxides.", "r²SCAN+rVV10 can choose the wrong magnetic order, or give one to a crystal that really has none."], "caution": "The crystal's structure or ground state is in some doubt; see the notes after the results.", "values": {"band_gap_eV": 3.19, "gap_type": "direct", "valence_top_at": "M", "conduction_bottom_at": "M", "least_direct_gap_eV": 3.19, "band_gap_with_spin_orbit_eV": null}, "structure": {"cell": {"a": 8.546, "c": 11.526}, "sites": [["Cs", "2c", "1/3", "2/3", 0.25], ["Tl", "2b", 0, 0, 0], ["Pa", "2d", "2/3", "1/3", 0.25], ["Br", "12i", 0.0724, 0.3888, 0.6116]], "relaxed_in": "r²SCAN+rVV10", "starting_structure": "a calculated one from the Alexandria database"}, "ground_state": {"method": "r²SCAN+rVV10", "program": "dft", "energy_above_hull_meV_per_atom": 70, "band_gap_eV": 1.2, "band_gap_with_spin_orbit_eV": 0.91, "magnetic_order": "ferromagnetic", "kind_of_order_is_decided_in_this_method": false}, "notes_on_the_results": {"notes": ["Both edges belong to the majority spin.", "The valence bands are as high at Γ, to within 0.01 eV.", "HSE06 with spin–orbit coupling isn't set up here for magnets. The change that the coupling makes in r²SCAN+rVV10 would leave a gap of 2.90 eV, but what it does to this partly filled shell there needn't hold in HSE06.", "The remaining notes are on the crystal's structure and ground state.", "The ground state's moments on protactinium are the spins alone, without the orbital moments that spin–orbit coupling brings. The real moments on protactinium, and their order, may be quite different, or they may vanish.", "The magnetic order is undecided, since the lowest states are too close to rank with confidence. The spins lie 7.6 Å or more apart and hardly couple, so they would be paramagnetic at all but the lowest temperatures."]}, "run_times": {"this_property": ["HSE06 single point with band energies (18 atoms, 12 k-points, bands at 3 k-points, spin-polarised): 8.2 min on 16 vCPUs (Intel Xeon).", "HSE06 single point with band energies (18 atoms, 12 k-points, bands at 3 k-points, spin-polarised): 3.1 min on 32 vCPUs (Intel Xeon).", "PBEsol+U single point, 2 runs (18 atoms, 3 k-points, spin-polarised): 14 to 20 s each on 4 vCPUs (Intel Xeon).", "PBEsol+U search for the lowest filling of the orbitals (18 atoms, 3 k-points, spin-polarised, light settings): 10 s on 4 vCPUs (Intel Xeon).", "Together these used 3.9 vCPU-hours."]}}